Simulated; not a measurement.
{"formula": "CaLaNi6Pd2B2", "space_group": "P6/mmm", "property": "plasma frequency and Fermi velocity", "method": {"name": "r²SCAN", "program": "The DFT code and BoltzTraP2 26.3.1", "known_error": "In our tests on 28 metals, its plasma frequencies missed the measured ones by 13% in the median and were mostly too high, most of all in the magnets Fe and FeSn, at 1.7 and 2.6 times the measured."}, "notes": ["BoltzTraP2 interpolated the bands from 259 irreducible k-points. The sums over the Fermi surface are at 300 K, without spin–orbit coupling. The plasma frequency is Drude's, unscreened. All electrons are taken to have one mean free path λ, which isn't calculated. Correlations that make electrons heavier are left out."], "values": {"plasma_frequency_eV": 3.68, "rms_fermi_velocity_1e5_m_per_s": 4.56, "resistivity_times_mean_free_path_1e-16_ohm_m2": 17.5, "lowest_plasma_frequency_eV": 3.2, "highest_plasma_frequency_eV": 4.5, "resistivity_times_mean_free_path_along_best_axis_1e-16_ohm_m2": 12.8, "resistivity_times_mean_free_path_along_worst_axis_1e-16_ohm_m2": 21.4}, "structure": {"cell": {"a": 5.125, "c": 7.104}, "sites": [["Ca", "1a", 0, 0, 0], ["La", "1b", 0, 0, 0.5], ["Ni", "6i", 0.5, 0, 0.3054], ["Pd", "2c", "1/3", "2/3", 0], ["B", "2d", "1/3", "2/3", 0.5]], "relaxed_in": "r²SCAN", "starting_structure": "a calculated one from the Open Quantum Materials Database"}, "ground_state": {"method": "r²SCAN", "program": "dft", "energy_above_hull_meV_per_atom": 42, "magnetic_order": "none"}, "notes_on_the_results": {"notes": ["The plasma frequency is 3.20 eV in the ab plane and 4.50 along c, with a root mean square of 3.68. On their own k-mesh, these sums have 0.34 states per eV and atom at the Fermi level.", "The resistivity times λ is 21.4 × 10⁻¹⁶ Ω m² in the ab plane and 12.8 along c, with a harmonic mean of 17.5."]}, "run_times": {"this_property": ["r²SCAN single point with band energies (12 atoms, 384 k-points, bands at 48 k-points): 15 s on 4 vCPUs (AMD EPYC).", "r²SCAN single point with band energies, 4 runs (12 atoms, 384 k-points): from 10 s (bands at 126 k-points) to 42 s (bands at 320 k-points) on 16 vCPUs, summing to 87 s.", "BoltzTraP2, band interpolation and Boltzmann transport, 3 runs (12 atoms, 9 bands): from 5 s (48 irreducible k-points) to 6 s (259 irreducible k-points) on 4 vCPUs (Intel Xeon), summing to 16 s.", "Together these used 25 vCPU-minutes."]}}